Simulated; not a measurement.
{"formula": "Si2BP", "space_group": "I-42d", "property": "electronic permittivity and Born charges", "method": {"name": "HSE06 perturbation theory, with the ions held, on the structure from r²SCAN", "program": "dft", "known_error": "In our tests of HSE06 on 19 crystals without moments, the electronic permittivity was typically 2% from the measured one, and at worst 35% too low."}, "notes": ["The indices and the reflectance, at normal incidence, hold well below the gap and above the vibrations, and the polarisability is by Clausius and Mossotti's relation. A single permittivity is a mean over directions, and the single index and the reflectance follow from the mean electronic permittivity. The principal indices are listed lowest first, and the birefringence is their spread.", "Tensors have x along a and y in the plane of a and b, and a Born tensor is that of the atom at its site's listed position, with a row for each direction of the field.", "The structure's stability wasn't tested in HSE06."], "caution": "Some of these results are doubtful; see the notes after them.", "structure": {"cell": {"a": 4.966, "c": 9.861}, "sites": [["Si", "8d", 0.2011, 0.25, 0.125], ["B", "4a", 0, 0, 0], ["P", "4b", 0, 0, 0.5]], "relaxed_in": "r²SCAN", "starting_structure": "a calculated one from the Alexandria database"}, "values": {"electronic_permittivity": 9.81, "refractive_index": 3.13, "principal_refractive_indices": [3.081, 3.156, 3.156], "birefringence": 0.075, "reflectance_below_the_gap": 0.266, "electronic_polarisability_Å3_per_formula_unit": 10.8, "electronic_permittivity_tensor": [[9.96, 0, 0], [0, 9.96, 0], [0, 0, 9.5]], "born_charges_e": [{"site": "Si", "mean": 1.85, "tensor": [[2.03, 0, 0], [0, 1.79, -0.18], [0, -0.19, 1.72]]}, {"site": "B", "mean": -2.21, "tensor": [[-2.24, 0.03, 0], [-0.03, -2.24, 0], [0, 0, -2.13]]}, {"site": "P", "mean": -1.49, "tensor": [[-1.58, -0.01, 0], [0.01, -1.58, 0], [0, 0, -1.31]]}]}, "ground_state": {"method": "r²SCAN", "program": "dft", "energy_above_hull_meV_per_atom": 38, "magnetic_order": "none"}, "notes_on_the_results": {"notes": ["Where the gap without exact exchange is narrow or closed, as it is here, HSE06's electronic permittivity can be far off.", "The remaining notes are on the crystal's structure and ground state.", "At its size, the gap in r²SCAN is typically 20 to 40% too narrow, by our tests, and can be under half the real one."]}, "run_times": {"this_property": ["HSE06 single point (8 atoms, 75 k-points): 11 s on 16 vCPUs (AMD EPYC).", "HSE06 DFPT permittivity and Born charges with their ground state (8 atoms, 75 k-points): 4.8 min on 16 vCPUs (AMD EPYC).", "HSE06 DFPT permittivity and Born charges with their ground state (8 atoms, 245 k-points): 14 min on 32 vCPUs (AMD EPYC).", "Together these used 8.7 vCPU-hours."]}}